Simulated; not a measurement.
{"formula": "Cu2HgSiTe3S", "space_group": "Cm", "property": "self-trapping of a carrier as a small polaron", "of": {"carrier": "electron"}, "method": {"name": "r²SCAN+rVV10 supercell at one k-point, searched from several distortions in PBEsol, with the carrier's self-interaction avoided by taking its energy from an orbital of the distorted, neutral cell and its forces from a run with a twentieth of it", "program": "VASP 6.6.1, with our DFT code for the permittivities", "known_error": "In 34 cases in oxides and halides, of which only three were free holes, it agreed with measurement on whether a carrier traps itself."}, "notes": ["A starting distortion around a single atom was calculated for Hg, and for no other element.", "Only a few of the crystal's bonds and sites were distorted, so a trap elsewhere isn't ruled out.", "The values leave out spin–orbit coupling.", "The remaining notes are on the crystal's structure and ground state.", "r²SCAN+rVV10 puts Cu's and Ag's filled d levels too high, so such a compound's gap is typically 0.6 to 1.1 eV too narrow, and can close."], "structure": {"cell": {"a": 8.411, "b": 8.466, "c": 7.002, "beta": 125.91}, "sites": [["Cu", "4b", 0, 0.2233, 0], ["Hg", "2a", 0.5018, 0, 0.4775], ["Si", "2a", 0.0093, 0, 0.455], ["Te", "2a", 0.6353, 0, 0.1895], ["Te", "4b", 0.1296, 0.2261, 0.7465], ["S", "2a", 0.0992, 0, 0.2227]], "relaxed_in": "r²SCAN+rVV10", "starting_structure": "a calculated one from the Open Quantum Materials Database"}, "values": {"trapping_energy_eV": 0.0}, "ground_state": {"method": "r²SCAN+rVV10", "program": "our DFT code", "energy_above_hull_meV_per_atom": 45, "magnetic_order": "none"}, "notes_on_the_results": {"notes": ["The supercell has 48 atoms, and its images lie 11.0 Å apart. In that cell, at one mean-value k-point, away from Γ, VASP relaxed one starting distortion with PBEsol, in which it never bound the electron, and then that one with r²SCAN+rVV10. In r²SCAN+rVV10, at that k-point, the undistorted cell's lowest empty orbital is 42% on Hg, 39% on Te, 8% on Si and 5% on S, counting only what lies within spheres about the atoms, which would miss much of it if it is s-like.", "No self-trapped electron was found. From the likeliest starting structure it spread too far to count as localised in both functionals, even when the forces that it exerts on the atoms were artificially increased. So the trapping energy is given as 0. A large polaron, wider than the cell, isn't ruled out."]}, "run_times": {"this_property": ["Our DFT code, r²SCAN single point, 2 runs (8 atoms): 10 s (48 k-points) and 29 s (200 k-points) on 4 vCPUs (AMD EPYC).", "Our DFT code, r²SCAN single point with band energies (8 atoms, 120 k-points, bands at 172 k-points): 16 s on 16 vCPUs (AMD EPYC).", "Our DFT code, r²SCAN single point with band energies (8 atoms, 120 k-points, bands at 10 k-points): 18 s on 4 vCPUs (AMD EPYC).", "Our DFT code, r²SCAN DFPT permittivity and Born charges with their ground state (8 atoms, 45 k-points): 9.5 min on 4 vCPUs (Intel Xeon 6975P-C).", "Our DFT code, r²SCAN DFPT Γ-point phonons with their ground state (8 atoms, 45 k-points): 36 min on 4 vCPUs (AMD EPYC 9R45)."]}}